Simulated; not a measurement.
{"formula": "Ti2O3", "space_group": "P-1", "property": "a structure, formation energy and energy above competing phases from up to four learned potentials", "method": {"name": "a look by learned potentials, starting from the crystal as relaxed in r²SCAN+U (U = 1.4 eV on Ti)", "program": "UPET 0.3.1; MACE 0.3.16; ASE 3.30", "run_in": "the learned potential PET-OMATPES", "as_run": ["Learned potentials relaxed the crystal again, with its symmetry kept, so the structure and all values here come from their relaxations and not from DFT's. They give no moments and no gap. This is PET-OMATPES's structure."], "in_general": "Up to four learned potentials, and not DFT, relax the crystal, its elements and its likeliest competing phases: PET-MAD 1.6 and PET-OMATPES, which learned r²SCAN, and PET-OMat and MACE-MPA-0, which learned PBE. The first that suits it gives the values. None has dispersion or tells magnetic orders apart. For nine in ten dense, nonmagnetic crystals, volume was within 1% of r²SCAN's, and energy above competing phases within 25 meV per atom. ASE relaxes each structure, and our own scripts compare their energies. A gas is taken as a solid, with a fixed correction to r²SCAN's gas in the potentials that learned that functional."}, "notes": ["potential | learned from | space group | volume (Å³ per atom) | formation energy (eV per atom) | height above the lowest mixture (meV per atom) | height above the formula's lowest other listed structure (meV per atom)", "PET-OMATPES learned plain r²SCAN, with no Hubbard U and no fitted references, so its energies aren't on the scale of a ground state in r²SCAN+U.", "Fixed settings of the potentials' relaxations of a crystal and its competing phases, unless a run says otherwise: BFGS moves the atoms and the cell together, in steps of up to 0.15 Å, until the forces are under 0.003 eV/Å or ten energies in a row lie within 0.04 meV per atom. It stops after 300 steps, or fewer in a cell of over 20 atoms, and has then settled only if its energy moved by under 2 meV per atom in the last fifth of those steps."], "values": {"volume_in_a_learned_potential_at_its_own_relaxed_structure_in_Å³_per_atom": 10.38, "formation_energy_in_a_learned_potential_at_its_own_relaxed_structures_in_eV_per_atom": -3.152, "energy_above_competing_phases_in_a_learned_potential_at_its_own_relaxed_structures_in_meV_per_atom": -22}, "structure": {"cell": {"a": 5.15, "b": 5.218, "c": 5.5, "alpha": 118.08, "beta": 90.31, "gamma": 119.2}, "sites": [["Ti", "2i", 0.1432, 0.2901, 0.4471], ["Ti", "2i", 0.3527, 0.7088, 0.056], ["O", "2i", 0.0566, 0.7962, 0.2407], ["O", "2i", 0.2419, 0.8115, 0.7491], ["O", "2i", 0.4601, 0.5027, 0.2542]], "relaxed_in": "r²SCAN+U (U = 1.4 eV on Ti)", "starting_structure": "a measured one from the Crystallography Open Database"}, "notes_on_the_results": {"notes": ["Learned potentials relaxed the crystal again, with its symmetry kept, so the structure and all values here come from their relaxations and not from DFT's. They give no moments and no gap. This is PET-OMATPES's structure.", "Relaxed Ti₂O₃: space group R-3c, 10 atoms in the primitive cell, 10.38 Å³ per atom, 4.60 g/cm³", "{\"group\": \"R-3c\", \"cell\": {\"a\": 5.103, \"c\": 13.806}, \"sites\": [[\"Ti\", \"12c\", 0, 0, 0.1551], [\"O\", \"18e\", 0.314, 0, 0.25]]}", "The crystal began in space group P-1 with 10 atoms in the primitive cell, and ended within 0.03 Å of this higher symmetry.", "Neighbours: Ti has 6 O (3 at 2.01 and 3 at 2.07 Å) [TiO₆ octahedron, angles 84 to 98°]. O has 4 Ti (2 at 2.01 and 2 at 2.07 Å). The shortest Ti–Ti distance is 2.62 Å.", "PET-OMATPES | r²SCAN | R-3c | 10.38 | −3.152 | −22 | −18", "PET-OMat | PBE | R-3c | 10.59 | −2.864 | 8 | 39", "MACE-MPA-0 | PBE | R-3c | 10.56 | −2.816 | −24 | 11", "Each potential's energies are on its own scale. It relaxed the elements too, and the listed phases that were likeliest to compete: 16 compounds of other formulas and 3 other structures of this formula. In PET-OMATPES the energy above these competing phases is −22 meV per atom, which is the height above the mixture.", "PET-MAD is left out, since it learned from calculations without spin. Given the above, the following numbers count as no result, and can be far off. PET-MAD gave a volume of 10.32 Å³ per atom, a formation energy of −3.168 eV per atom, a height of −3 meV per atom above the lowest mixture and a height of 30 meV per atom above the formula's lowest other listed structure.", "In PET-OMATPES, the lowest mixture is 89% Ti₁₉O₃₀ (from the Materials Project, space group P1) and 11% TiO (from the Materials Project, space group P-62m), by atoms. In PET-OMat, it is 71% Ti₃O₅ (from the Materials Project, space group C2/m) and 29% Ti₆O₇ (from OQMD, space group C2/m), by atoms. In MACE-MPA-0, it is 83% Ti₁₉O₃₀ (from the Materials Project, space group P1) and 17% Ti₆O₇ (from OQMD, space group C2/m), by atoms. In PET-MAD, it is 80% Ti₃O₅ (from the Materials Project, space group C2/m) and 20% TiO (from the Materials Project, space group P-62m), by atoms. In PET-OMATPES, the formula's lowest other listed structure is Ti₂O₃ (from the Materials Project, space group Pnma). In PET-OMat, MACE-MPA-0 and PET-MAD, it is Ti₂O₃ (from OQMD, space group Immm).", "Relaxing the crystal took 11 steps in PET-OMATPES (from PET-MAD's result), 20 steps in PET-OMat and 24 steps in MACE-MPA-0."]}, "run_times": {"this_calculation": ["The learned potentials MACE-MPA-0, PET-MAD, PET-OMat and PET-OMATPES, relaxation in each, 24 runs: from 25 s (7 atoms) to 60 s (49 atoms) on 4 vCPUs (AMD EPYC), summing to 16 min."]}}